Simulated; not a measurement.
{"series": "CH2CH* + O* → CH2C* + OH*, on the clean faces of conductors", "what_changes": "the face", "about": "These values are gathered from the members' own records, and the series may have further members that aren't given here. A pair of members is compared in the methods that have both. The methods disagree on it if two put it in opposite orders, each by more than any stated margin, and it's otherwise too close to tell if one is within that margin. Signs are counted likewise. A percentage is null where the mean size is within the margin. Agreement between methods doesn't show that they're right.", "quantities": [{"quantity": "the reaction's energy, in eV", "methods_and_checks": ["Plane-wave PAW DFT. rev-vdW-DF2 made the structures and vibrations, from starts that learned potentials proposed, and r²SCAN+rVV10, optB88-vdW and RPBE are single points on those structures. optB88-vdW is close kin to rev-vdW-DF2, so their agreement shows little, and RPBE has no dispersion, so it binds large fragments too weakly. A star marks what is adsorbed. Each fragment is alone in its cell on a clean face, where a film that grows is crowded and rough. Energies are electronic, with no zero-point energy unless they say so. Against 9 binding energies of H, O and small molecules on Ru, Rh and Ir, derived from measurements, the mean absolute error was 0.33 eV (29% of the mean size) in rev-vdW-DF2, 0.49 (43%) in r²SCAN+rVV10, 0.33 (29%) in optB88-vdW and 0.29 (25%) in RPBE. In rev-vdW-DF2, all of them were too strong. RPBE's error is mostly that of NH₃ and two alkanes, which it binds too weakly or not at all. In rev-vdW-DF2, 7 differences between them of over 0.2 eV (0.61 on average) were 25% off, and 100% had the right sign. So rev-vdW-DF2 missed our pass mark (0.2 eV and 25%, with differences under 50% off and 85% right in sign). Trends between faces are barely tested. No measured case had a halogen, a precursor or a large ligand, or was on Mo or a compound."], "members": [{"member": "Co(0001)", "rev-vdW-DF2": 0.0, "r²SCAN+rVV10": -0.08, "optB88-vdW": -0.01, "RPBE": -0.03}, {"member": "Cu(111)", "rev-vdW-DF2": -0.24, "r²SCAN+rVV10": -0.22, "optB88-vdW": -0.22, "RPBE": -0.24}, {"member": "Ir(100)", "rev-vdW-DF2": -0.24, "r²SCAN+rVV10": -0.3, "optB88-vdW": -0.24, "RPBE": -0.33}, {"member": "Ir(111)", "rev-vdW-DF2": -0.2, "r²SCAN+rVV10": -0.31, "optB88-vdW": -0.14, "RPBE": -0.22}, {"member": "Ir(211)", "rev-vdW-DF2": 0.12, "r²SCAN+rVV10": 0.06, "optB88-vdW": 0.19, "RPBE": 0.2}, {"member": "Mo(110)", "rev-vdW-DF2": 0.9, "r²SCAN+rVV10": 0.89, "optB88-vdW": 0.9, "RPBE": 0.9}, {"member": "Mo(111)", "rev-vdW-DF2": 0.14, "r²SCAN+rVV10": 0.15, "optB88-vdW": 0.18, "RPBE": 0.01}, {"member": "Mo(321)", "rev-vdW-DF2": 0.26, "r²SCAN+rVV10": 0.26, "optB88-vdW": 0.24, "RPBE": 0.1}, {"member": "Ni(111)", "rev-vdW-DF2": -0.12, "r²SCAN+rVV10": -0.22, "optB88-vdW": -0.14, "RPBE": -0.13}, {"member": "Pt(111)", "rev-vdW-DF2": -0.21, "r²SCAN+rVV10": -0.27, "optB88-vdW": -0.16, "RPBE": -0.25}, {"member": "Rh(100)", "rev-vdW-DF2": -0.38, "r²SCAN+rVV10": -0.4, "optB88-vdW": -0.38, "RPBE": -0.53}, {"member": "Rh(111)", "rev-vdW-DF2": -0.19, "r²SCAN+rVV10": -0.25, "optB88-vdW": -0.18, "RPBE": -0.15}, {"member": "Rh(211)", "rev-vdW-DF2": -0.52, "r²SCAN+rVV10": -0.69, "optB88-vdW": -0.4, "RPBE": -0.23}, {"member": "Ru(0001)", "rev-vdW-DF2": 0.21, "r²SCAN+rVV10": 0.24, "optB88-vdW": 0.2, "RPBE": 0.18}, {"member": "Ru(10-11)", "rev-vdW-DF2": -0.04, "r²SCAN+rVV10": -0.11, "optB88-vdW": -0.01, "RPBE": 0.06}, {"member": "Ru(10-15)", "rev-vdW-DF2": -0.25, "r²SCAN+rVV10": -0.25, "optB88-vdW": -0.3, "RPBE": -0.34}, {"member": "W(110)", "rev-vdW-DF2": 1.09, "r²SCAN+rVV10": 1.1, "optB88-vdW": 1.08, "RPBE": 1.08}], "agreement": {"margin": 0.05, "all methods but RPBE": {"on_each_member's_sign": {"agree": 15, "disagree": 0, "too_close_to_tell": 2}, "on_each_pair's_order": {"agree": 109, "disagree": 2, "too_close_to_tell": 25}}, "all methods": {"on_each_member's_sign": {"agree": 14, "disagree": 1, "too_close_to_tell": 2}, "on_each_pair's_order": {"agree": 101, "disagree": 7, "too_close_to_tell": 28}}, "r²SCAN+rVV10 against rev-vdW-DF2": {"on_each_member's_sign": {"agree": 15, "disagree": 0, "too_close_to_tell": 2}, "on_each_pair's_order": {"agree": 114, "disagree": 0, "too_close_to_tell": 22}, "mean_difference": -0.0429, "mean_absolute_difference_as_percent_of_the_mean_size": 17.0, "mean_absolute_difference_in_changes_between_members_as_percent_of_their_mean_size": 14.0}, "optB88-vdW against rev-vdW-DF2": {"on_each_member's_sign": {"agree": 15, "disagree": 0, "too_close_to_tell": 2}, "on_each_pair's_order": {"agree": 112, "disagree": 0, "too_close_to_tell": 24}, "mean_difference": 0.0165, "mean_absolute_difference_as_percent_of_the_mean_size": 10.2, "mean_absolute_difference_in_changes_between_members_as_percent_of_their_mean_size": 10.4}, "RPBE against rev-vdW-DF2": {"on_each_member's_sign": {"agree": 14, "disagree": 0, "too_close_to_tell": 3}, "on_each_pair's_order": {"agree": 107, "disagree": 4, "too_close_to_tell": 25}, "mean_difference": -0.0147, "mean_absolute_difference_as_percent_of_the_mean_size": 24.9, "mean_absolute_difference_in_changes_between_members_as_percent_of_their_mean_size": 25.8}}}, {"quantity": "the barrier, as the rise from the reactants to the highest of them, the top and the products, in eV", "methods_and_checks": ["Plane-wave PAW DFT. rev-vdW-DF2 made the structures and vibrations, from starts that learned potentials proposed, and r²SCAN+rVV10, optB88-vdW and RPBE are single points on those structures. optB88-vdW is close kin to rev-vdW-DF2, so their agreement shows little, and RPBE has no dispersion, so it binds large fragments too weakly. A star marks what is adsorbed. Each fragment is alone in its cell on a clean face, where a film that grows is crowded and rough. Energies are electronic, with no zero-point energy unless they say so. Against 15 barriers of small molecules on Ru, Rh, Ir and NiAl, derived from measurements (three are those of functionals that match molecular beams, one of them RPBE), the mean absolute error was 0.41 eV (46% of the mean size) in rev-vdW-DF2, 0.50 (55%) in r²SCAN+rVV10, 0.35 (39%) in optB88-vdW and 0.16 (18%) in RPBE. On average rev-vdW-DF2 put the 7 from the gas 0.56 eV (77%) too low, the 5 splittings on the surface 0.29 eV (31%) too low and the 3 recombinations 0.28 eV (22%) too high. In rev-vdW-DF2, 29 differences between them of over 0.2 eV (0.87 on average) were 58% off, and 86% had the right sign. So rev-vdW-DF2 missed our pass mark (0.2 eV and 25%, with differences under 50% off and 85% right in sign). RPBE met it. Trends between faces are barely tested. No measured case had a halogen, a precursor or a large ligand, or was on Mo or a silicide."], "members": [{"member": "Co(0001)", "rev-vdW-DF2": 1.01, "r²SCAN+rVV10": 0.97, "optB88-vdW": 1.06, "RPBE": 1.02}, {"member": "Cu(111)", "rev-vdW-DF2": 0.91, "r²SCAN+rVV10": 1.02, "optB88-vdW": 0.96, "RPBE": 0.92}, {"member": "Ir(100)", "rev-vdW-DF2": 0.78, "r²SCAN+rVV10": 0.82, "optB88-vdW": 0.74, "RPBE": 0.75}, {"member": "Ir(111)", "rev-vdW-DF2": 1.24, "r²SCAN+rVV10": 1.25, "optB88-vdW": 1.32, "RPBE": 1.27}, {"member": "Ir(211)", "rev-vdW-DF2": 1.63, "r²SCAN+rVV10": 1.73, "optB88-vdW": 1.71, "RPBE": 2.0}, {"member": "Mo(110)", "rev-vdW-DF2": 1.49, "r²SCAN+rVV10": 1.56, "optB88-vdW": 1.54, "RPBE": 1.51}, {"member": "Mo(111)", "rev-vdW-DF2": 0.85, "r²SCAN+rVV10": 0.91, "optB88-vdW": 0.94, "RPBE": 0.81}, {"member": "Mo(321)", "rev-vdW-DF2": 1.15, "r²SCAN+rVV10": 1.21, "optB88-vdW": 1.19, "RPBE": 1.15}, {"member": "Ni(111)", "rev-vdW-DF2": 1.08, "r²SCAN+rVV10": 1.08, "optB88-vdW": 1.11, "RPBE": 1.09}, {"member": "Pt(111)", "rev-vdW-DF2": 1.37, "r²SCAN+rVV10": 1.49, "optB88-vdW": 1.41, "RPBE": 1.38}, {"member": "Rh(100)", "rev-vdW-DF2": 0.95, "r²SCAN+rVV10": 1.04, "optB88-vdW": 0.93, "RPBE": 0.88}, {"member": "Rh(111)", "rev-vdW-DF2": 1.12, "r²SCAN+rVV10": 1.2, "optB88-vdW": 1.16, "RPBE": 1.15}, {"member": "Rh(211)", "rev-vdW-DF2": 0.86, "r²SCAN+rVV10": 0.87, "optB88-vdW": 0.95, "RPBE": 1.21}, {"member": "Ru(0001)", "rev-vdW-DF2": 1.3, "r²SCAN+rVV10": 1.41, "optB88-vdW": 1.34, "RPBE": 1.29}, {"member": "Ru(10-11)", "rev-vdW-DF2": 1.12, "r²SCAN+rVV10": 1.21, "optB88-vdW": 1.13, "RPBE": 1.16}, {"member": "Ru(10-15)", "rev-vdW-DF2": 1.35, "r²SCAN+rVV10": 1.51, "optB88-vdW": 1.26, "RPBE": 1.28}, {"member": "W(110)", "rev-vdW-DF2": 1.64, "r²SCAN+rVV10": 1.74, "optB88-vdW": 1.69, "RPBE": 1.67}], "agreement": {"margin": 0.05, "all methods but RPBE": {"on_each_member's_sign": {"agree": 17, "disagree": 0}, "on_each_pair's_order": {"agree": 111, "disagree": 3, "too_close_to_tell": 22}}, "all methods": {"on_each_member's_sign": {"agree": 17, "disagree": 0}, "on_each_pair's_order": {"agree": 106, "disagree": 9, "too_close_to_tell": 21}}, "r²SCAN+rVV10 against rev-vdW-DF2": {"on_each_member's_sign": {"agree": 17, "disagree": 0}, "on_each_pair's_order": {"agree": 117, "disagree": 1, "too_close_to_tell": 18}, "mean_difference": 0.0688, "mean_absolute_difference_as_percent_of_the_mean_size": 6.3, "mean_absolute_difference_in_changes_between_members_as_percent_of_their_mean_size": 18.7}, "optB88-vdW against rev-vdW-DF2": {"on_each_member's_sign": {"agree": 17, "disagree": 0}, "on_each_pair's_order": {"agree": 119, "disagree": 1, "too_close_to_tell": 16}, "mean_difference": 0.0347, "mean_absolute_difference_as_percent_of_the_mean_size": 4.5, "mean_absolute_difference_in_changes_between_members_as_percent_of_their_mean_size": 16.2}, "RPBE against rev-vdW-DF2": {"on_each_member's_sign": {"agree": 17, "disagree": 0}, "on_each_pair's_order": {"agree": 117, "disagree": 5, "too_close_to_tell": 14}, "mean_difference": 0.0406, "mean_absolute_difference_as_percent_of_the_mean_size": 5.7, "mean_absolute_difference_in_changes_between_members_as_percent_of_their_mean_size": 35.4}}}]}